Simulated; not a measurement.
{"guest": "Si", "face": "Pt(111)", "about": "Si in place of Pt, from the face inwards. That bears on whether it gathers at the face of a growing film of Pt, or is buried in it.", "method": "Plane-wave PAW DFT in VASP 6.6.1, with its usual datasets at 450 eV. rev-vdW-DF2 made the structures, from the proposals of the learned potential PET-MAD. RPBE, BEEF-vdW and r²SCAN+rVV10 are single points on those, with all lengths scaled to each one's own lattice. The face is an ideal one, in a small cell with no other defect, and energies are electronic unless they say otherwise. The slab is Pt42, 11.4 Å thick with its lowest 14 atoms held, in a cell of 0.47 nm² by 24.9 Å. Its k-mesh is 3×3 for structures and 5×5 for energies, which are extrapolated from a Gaussian smearing of 0.2 eV, and have a dipole correction. The slab's runs have no spin, and each state was tested for a magnet from one start in rev-vdW-DF2. Against rev-vdW-DF2's, lengths are +1.0% in RPBE, +1.1% in BEEF-vdW, -0.4% in r²SCAN+rVV10. The guest is counted from solid Si, and the atom that it replaces from solid Pt.", "search": "One Pt atom was replaced in each of 3 of its planes. At each site, PET-MAD relaxed 32 starts up to 1.5 Å off the site, and DFT the lowest one or two that stayed within 2.4 Å of it and left the other atoms on theirs. Any structure in which whole planes of the film had slid was set aside, even if lower, since these values are for the unfaulted film. The guest may be lower between the atoms, on top of the face, or where a neighbour has filled the site, none of which is sought here, and nor is any barrier.", "known_errors": ["Our check against measurements, mostly quoted ones, had only lone atoms in pure metals, with no halogen and only two on a lattice site. It added the interstitials' zero-point energies. For the deepest H's energy against the enthalpy of solution in the bulk, in 14 cases (H), rev-vdW-DF2 was off by a mean 0.11 eV (24% of their mean size), and by 21% in the changes between them, which met our mark. The first figure is 42% in RPBE, 52% in BEEF-vdW and 23% in r²SCAN+rVV10. For the face's state against the deepest, beside the enthalpy of segregation, in 15 cases (C, S, Si and H), rev-vdW-DF2 was off by a mean 0.29 eV (23% of their mean size), and by 56% in the changes between them, which missed our mark. The first figure is 25% in RPBE, 25% in BEEF-vdW and 30% in r²SCAN+rVV10. Those on a lattice site were off by 0.70 eV (50%) and 0.75 eV (79%), against measurements that we had marked beforehand as weak.", "In random samples, the differences between a case's states and tops moved by a mean 0.01 eV (1% of their mean size) and at most 0.10 eV, in 174 cases, with two more k-points each way in rev-vdW-DF2. Lone atoms' formation energies then moved by a mean 0.01 eV (1% of their mean size) and at most 0.14 eV, in 171 cases. The Bader charges' grid wasn't tested.", "Our DFT code, a second code with its own datasets, differed on the energies between states and tops by a mean 0.02 eV (1% of their mean size) and at most 0.14 eV, in 122 cases, and in r²SCAN+rVV10 by a mean 0.02 eV (1% of their mean size) and at most 0.15 eV, in 122 cases. It didn't repeat the formation energies.", "On lattice sites, a larger slab moved those differences in rev-vdW-DF2 by a mean 0.11 eV (13% of their mean size) and at most 0.53 eV, in 18 cases, and the formation energies by a mean 0.09 eV (5% of their mean size) and at most 0.59 eV, in 20 cases.", "Between the atoms, a larger slab moved those differences in rev-vdW-DF2 by a mean 0.08 eV (4% of their mean size) and at most 0.37 eV, in 9 cases, and the formation energies by a mean 0.05 eV (4% of their mean size) and at most 0.20 eV, in 9 cases.", "With three times the starts, on the same potential, 1 of 119 states and 1 of 15 tops were new or over 0.05 eV lower."], "sites": [{"site_under_the_outermost_atoms_Å": 0.0, "the_guest_lies": "in the site", "formation_energy_eV": {"rev-vdW-DF2": -1.53, "RPBE": -1.42, "BEEF-vdW": -1.4, "r²SCAN+rVV10": -1.6, "range": "0.20 eV, 13% of their mean size", "signs": "agree"}, "energy_over_that_at_4.6_Å_eV": {"rev-vdW-DF2": -0.2, "RPBE": -0.08, "BEEF-vdW": -0.12, "r²SCAN+rVV10": -0.16, "range": "0.12 eV, 86% of their mean size", "signs": "agree"}, "in_rev-vdW-DF2": {"move_off_the_site_Å": 0.28, "height_over_the_clean_face's_outermost_atoms_Å": -0.28, "nearest_neighbours_Å": {"Pt": [2.54, 2.55, 2.56, 2.75, 2.78, 2.78, 2.79, 2.79, 2.82]}, "bader_charge_e": 0.9, "largest_move_of_a_film_atom_Å": 0.05, "it_and_its_neighbours_Å": "Si 0.00 0.00 -0.28; Pt 0.50 -1.51 -2.26; Pt 1.03 1.22 -2.26; Pt -1.59 0.32 -2.25; Pt 2.07 -1.80 0.02; Pt 0.50 2.72 0.01; Pt 2.62 0.90 0.01; Pt -2.63 -0.89 0.02; Pt -0.56 -2.72 0.01; Pt -2.11 1.85 0.01"}}, {"site_under_the_outermost_atoms_Å": 2.3, "the_guest_lies": "in the site", "formation_energy_eV": {"rev-vdW-DF2": -1.49, "RPBE": -1.53, "BEEF-vdW": -1.43, "r²SCAN+rVV10": -1.61, "range": "0.18 eV, 12% of their mean size", "signs": "agree"}, "energy_over_that_at_4.6_Å_eV": {"rev-vdW-DF2": -0.16, "RPBE": -0.19, "BEEF-vdW": -0.16, "r²SCAN+rVV10": -0.17, "range": "0.03 eV, 18% of their mean size", "signs": "agree"}, "in_rev-vdW-DF2": {"move_off_the_site_Å": 0.58, "height_over_the_clean_face's_outermost_atoms_Å": -1.86, "nearest_neighbours_Å": {"Pt": [2.46, 2.47, 2.48, 2.53, 2.56, 2.67, 2.85, 2.92]}, "bader_charge_e": 1.27, "largest_move_of_a_film_atom_Å": 0.24, "it_and_its_neighbours_Å": "Si 0.00 0.00 -1.86; Pt 1.43 -0.44 0.10; Pt -1.21 -1.31 -0.15; Pt -0.71 1.40 0.06; Pt 2.40 0.69 -2.31; Pt 0.27 2.51 -2.32; Pt 1.74 -1.97 -2.32; Pt -2.30 1.62 -2.32; Pt 0.74 0.95 -4.52"}}, {"site_under_the_outermost_atoms_Å": 4.6, "the_guest_lies": "in the site", "formation_energy_eV": {"rev-vdW-DF2": -1.33, "RPBE": -1.34, "BEEF-vdW": -1.28, "r²SCAN+rVV10": -1.44, "range": "0.16 eV, 12% of their mean size", "signs": "agree"}, "in_rev-vdW-DF2": {"move_off_the_site_Å": 0.09, "height_over_the_clean_face's_outermost_atoms_Å": -4.49, "nearest_neighbours_Å": {"Pt": [2.63, 2.63, 2.63, 2.75, 2.76, 2.76, 2.77, 2.77, 2.78, 2.81, 2.82, 2.82]}, "bader_charge_e": 1.04, "largest_move_of_a_film_atom_Å": 0.1, "it_and_its_neighbours_Å": "Si 0.00 0.00 -4.49; Pt -0.51 1.51 -2.40; Pt 1.57 -0.31 -2.40; Pt -1.05 -1.20 -2.40; Pt -2.07 1.81 -4.61; Pt -0.52 -2.71 -4.61; Pt -2.61 -0.89 -4.61; Pt 2.62 0.89 -4.61; Pt 0.55 2.71 -4.61; Pt 2.09 -1.83 -4.61; Pt -1.54 0.30 -6.82; Pt 1.04 1.19 -6.82; Pt 0.52 -1.49 -6.82"}}], "run_times": ["rev-vdW-DF2 single points on a crystal at several volumes in VASP, 2 runs (1 to 2 atoms): 353 to 395 s each on 16 vCPUs (AMD EPYC, Intel Xeon).", "RPBE single points on a crystal at several volumes in VASP, 2 runs (1 to 2 atoms): 21 to 23 s each on 16 vCPUs (AMD EPYC).", "BEEF-vdW single points on a crystal at several volumes in VASP, 2 runs (1 to 2 atoms): 395 to 467 s each on 16 vCPUs (AMD EPYC).", "r²SCAN+rVV10 single points on a crystal at several volumes in VASP, 2 runs (1 to 2 atoms): 132 to 367 s each on 16 vCPUs (AMD EPYC).", "a search with the learned potential PET-MAD, 4 runs (42 atoms): 36 to 82 s each on 16 vCPUs (AMD EPYC).", "rev-vdW-DF2 relaxation of a slab in VASP, with the learned potential PET-MAD choosing the steps, 8 runs (42 atoms): 363 to 804 s each on 16 vCPUs (AMD EPYC, Intel Xeon).", "rev-vdW-DF2 single point on a slab in VASP, with Bader's charges by critic2, 4 runs (42 atoms): 305 to 433 s each on 16 vCPUs (AMD EPYC, Intel Xeon).", "RPBE, BEEF-vdW and r²SCAN+rVV10 single points on a slab in VASP, 4 runs (42 atoms): 1,645 to 3,114 s each on 16 vCPUs (AMD EPYC).", "rev-vdW-DF2 test for spin in VASP, 4 runs (42 atoms): 726 to 2,067 s each on 16 vCPUs (AMD EPYC, Intel Xeon)."]}